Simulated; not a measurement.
{"formula": "NiTe2", "space_group": "P-3m1", "property": "plasma frequency and Fermi velocity", "method": {"name": "r²SCAN+rVV10", "program": "The DFT code and BoltzTraP2 26.3.1", "known_error": "In our tests on 28 metals, its plasma frequencies missed the measured ones by 13% in the median and were mostly too high, most of all in the magnets Fe and FeSn, at 1.7 and 2.6 times the measured."}, "notes": ["BoltzTraP2 interpolated the bands from 375 irreducible k-points. The sums over the Fermi surface are at 300 K, without spin–orbit coupling. The plasma frequency is Drude's, unscreened. All electrons are taken to have one mean free path λ, which isn't calculated. Correlations that make electrons heavier are left out."], "values": {"plasma_frequency_eV": 4.94, "rms_fermi_velocity_1e5_m_per_s": 6.34, "resistivity_times_mean_free_path_1e-16_ohm_m2": 14.0, "lowest_plasma_frequency_eV": 4.83, "highest_plasma_frequency_eV": 4.99, "resistivity_times_mean_free_path_along_best_axis_1e-16_ohm_m2": 13.6, "resistivity_times_mean_free_path_along_worst_axis_1e-16_ohm_m2": 14.2}, "structure": {"cell": {"a": 3.85, "c": 5.288}, "sites": [["Ni", "1a", 0, 0, 0], ["Te", "2d", "1/3", "2/3", 0.2459]], "relaxed_in": "r²SCAN+rVV10", "starting_structure": "a measured one from the Crystallography Open Database"}, "ground_state": {"method": "r²SCAN+rVV10", "program": "dft", "energy_above_hull_meV_per_atom": 0, "magnetic_order": "none"}, "notes_on_the_results": {"notes": ["The plasma frequency is 4.99 eV in the ab plane and 4.83 along c, with a root mean square of 4.94.", "The resistivity times λ is 14.2 × 10⁻¹⁶ Ω m² in the ab plane and 13.6 along c, with a harmonic mean of 14.0."]}, "run_times": {"this_property": ["r²SCAN+rVV10 single point with band energies, 3 runs (3 atoms, 800 k-points): from 8 s (bands at 131 k-points) to 9 s (bands at 320 k-points) on 4 vCPUs (AMD EPYC), summing to 26 s.", "BoltzTraP2, band interpolation and Boltzmann transport, 2 runs (3 atoms, 5 bands): 11 s (131 irreducible k-points) and 11 s (375 irreducible k-points) on 4 vCPUs (Intel Xeon).", "Together these used 3.2 vCPU-minutes."]}}